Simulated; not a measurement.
{"formula": "CuScSe2", "space_group": "P2_1/c", "property": "spin–orbit splittings at the band edges", "method": {"name": "r²SCAN with spin–orbit coupling", "program": "dft", "known_error": "In our tests on 11 semiconductors with no atom heavier than tellurium, r²SCAN's split-off energies were typically 5% under the measured ones (in Carrier and Wei, arXiv:cond-mat/0403409), while its gaps are usually too narrow, and its spin splittings have had only one test against measurement (Sakano et al., arXiv:1205.3005)."}, "notes": ["The bands, and so the gap, were made self-consistent with spin–orbit coupling, with no atom moved.", "The crystal has an inversion, which with time reversal keeps every level twofold, so no band's spins are split.", "Coordinates of k are in the reciprocal axes of the conventional cell.", "The remaining notes are on the crystal's structure and ground state.", "r²SCAN puts Cu's and Ag's filled d levels too high, so such a compound's gap is typically 0.6 to 1.1 eV too narrow, and can close."], "structure": {"cell": {"a": 9.222, "b": 7.77, "c": 12.672, "beta": 132.96}, "sites": [["Cu", "4e", 0.1686, 0.0017, 0.3953], ["Cu", "4e", 0.3283, 0.2489, 0.3541], ["Sc", "4e", 0.001, 0.2432, 0.5056], ["Sc", "4e", 0.4958, 0.4989, 0.2402], ["Se", "4e", 0.1614, 0.504, 0.7004], ["Se", "4e", 0.1695, 0.5053, 0.2081], ["Se", "4e", 0.3342, 0.7468, 0.5425], ["Se", "4e", 0.3332, 0.2422, 0.0481]], "relaxed_in": "r²SCAN", "starting_structure": "a calculated one from the Alexandria database"}, "values": {"r²SCAN_gap_without_the_coupling_eV": 0.9, "r²SCAN_gap_with_the_coupling_eV": 0.83, "valence_top_at": "Γ", "conduction_bottom_at": "zone-boundary point k = (0.5, 0, 0)", "valence_split_off_energy_eV": 0.24, "valence_spin_splitting_meV": 0, "valence_spin_splitting_coefficient_α_eV_Å": 0, "conduction_spin_splitting_meV": 0, "conduction_spin_splitting_coefficient_α_eV_Å": 0}, "ground_state": {"method": "r²SCAN", "program": "dft", "energy_above_hull_meV_per_atom": 0, "magnetic_order": "none"}, "notes_on_the_results": {"notes": ["Without the coupling, the valence edge at Γ has three levels within 73 meV. With it, the second pair of levels there lies 40 meV lower than the first, and the third 269 meV lower. That fits one threefold level which the crystal field has split, with a split-off energy of 243 meV, though the levels' orbitals weren't examined.", "Without the coupling, the conduction edge isn't a threefold level that lies clear of the other bands, so it gets no split-off energy."]}, "run_times": {"this_property": ["r²SCAN+SOC single point with band energies (32 atoms, 24 k-points, with a search for the band edges over many further k-points): 70 s on 16 vCPUs (Intel Xeon)."]}}